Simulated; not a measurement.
{"formula": "HgC4N2H4Cl2", "space_group": "C2/m", "property": "electronic permittivity and Born charges", "method": {"name": "HSE06 perturbation theory, with the ions held, on the structure from r²SCAN+rVV10", "program": "dft", "known_error": "In our tests of HSE06 on 19 crystals without moments, the electronic permittivity was typically 2% from the measured one, and at worst 35% too low, but no tested crystal was molecular or hydrogen-bonded."}, "notes": ["The indices and the reflectance, at normal incidence, hold well below the gap and above the vibrations, and the polarisability is by Clausius and Mossotti's relation. A single permittivity is a mean over directions, and the single index and the reflectance follow from the mean electronic permittivity. The principal indices are listed lowest first, and the birefringence is their spread.", "Tensors have x along a and y in the plane of a and b, and a Born tensor is that of the atom at its site's listed position, with a row for each direction of the field.", "The structure's stability wasn't tested in HSE06.", "The values leave out spin–orbit coupling.", "The remaining notes are on the crystal's structure and ground state.", "The gap in r²SCAN+rVV10 is typically 20 to 30% too narrow, by our tests."], "caution": "The crystal's structure or ground state is in some doubt; see the notes after the results.", "values": {"electronic_permittivity": 3.29, "refractive_index": 1.81, "principal_refractive_indices": [1.728, 1.836, 1.873], "birefringence": 0.146, "reflectance_below_the_gap": 0.084, "electronic_polarisability_Å3_per_formula_unit": 17.3, "electronic_permittivity_tensor": [[3.44, 0, -0.17], [0, 3.37, 0], [-0.17, 0, 3.05]], "born_charges_e": [{"site": "Hg", "mean": 2.69, "tensor": [[2.2, 0, -0.06], [0, 2.88, 0], [-0.06, 0, 2.99]]}, {"site": "C", "mean": 0.01, "tensor": [[-0.03, -0.87, 0.09], [0.25, -0.05, -0.11], [0.06, 0.19, 0.12]]}, {"site": "N", "mean": -0.46, "tensor": [[0.03, 0, -0.14], [0, -0.91, 0], [-0.08, 0, -0.49]]}, {"site": "H", "mean": 0.19, "tensor": [[0.18, 0.1, -0.02], [-0.02, 0.22, 0.03], [-0.03, 0.04, 0.17]]}, {"site": "Cl", "mean": -1.29, "tensor": [[-1.42, 0, 0.02], [0, -0.87, 0], [0.05, 0, -1.59]]}]}, "structure": {"cell": {"a": 11.702, "b": 7.568, "c": 3.786, "beta": 94.99}, "sites": [["Hg", "2a", 0, 0, 0], ["C", "8j", 0.0904, 0.4083, 0.9047], ["N", "4g", 0, 0.3185, 0], ["H", "8j", 0.1629, 0.3335, 0.8249], ["Cl", "4i", 0.1631, 0, 0.5436]], "relaxed_in": "r²SCAN+rVV10", "starting_structure": "a measured one from the Crystallography Open Database"}, "ground_state": {"method": "r²SCAN+rVV10", "program": "dft", "energy_above_hull_meV_per_atom": 259, "magnetic_order": "none"}, "notes_on_the_results": {"notes": ["Light that passes straight through the layers has indices of 1.753 and 1.836, which differ by 0.084.", "The remaining notes are on the crystal's structure and ground state.", "Its volume ends 6% smaller than in the measured structure from which it began. The calculation leaves out thermal and zero-point expansion.", "Learned potentials relaxed some other structures of this formula and put them higher, and DFT didn't calculate them, so one may still be lower."]}, "run_times": {"this_property": ["HSE06 single point (13 atoms, 30 k-points): 12 s on 16 vCPUs (AMD EPYC).", "HSE06 DFPT permittivity and Born charges with their ground state (13 atoms, 30 k-points, further k-points of its own for the field's response): 45 s on 16 vCPUs (AMD EPYC).", "Together these used 15 vCPU-minutes."]}}